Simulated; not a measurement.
{"formula": "TaV3C", "space_group": "Pnma", "property": "relaxed structure and formation energy", "method": {"name": "r²SCAN", "program": "dft", "known_error": "On alloys and other crystals with few anions or none in our tests, it missed measured formation enthalpies by 0.05 eV per atom and volumes by 1.5% on average. Its competing phases and elements may have used any of our builds. Put on one zero, their energies agreed within 0.13 meV per atom in nine of ten, but about one magnetic run in fifty ended in another state."}, "notes": ["A learned potential took the relaxation's first steps, and DFT finished it. No distortion of lower symmetry was looked for, except any that an order of spins or orbitals brings, so the crystal may be unstable against one.", "The values with spin–orbit coupling rest on a further run, with no atom moved. All the others leave it out.", "The hull is built from a list of measured and predicted phases of these elements, in the same method. Most of those were relaxed by a learned potential and then loosely by DFT, which in a few left the potential's cell as it was.", "In our tests the cohesive energies of 22 transition metals missed by 0.4 eV per atom on average, and a compound carries its elements' errors in proportion.", "The states at the Fermi level are averaged over about 0.1 eV.", "A label such as V1 counts that element's sites, in the structure's order.", "The formation energy is relative to bcc Ta, bcc V and graphite.", "Our list of phases has no other structure of this formula, so none was compared."], "values": {"formation_energy_eV_per_atom": -0.37, "energy_above_hull_meV_per_atom": 41, "cohesive_energy_eV_per_atom": 6.29, "band_gap_eV": 0.0, "states_at_fermi_level_per_eV_per_atom": 0.55, "unenhanced_sommerfeld_coefficient_mJ_per_K2_per_mol_of_atoms": 1.3, "density_g_per_cm3": 9.47, "volume_Å3_per_atom": 12.12, "magnetic_order": "none", "formation_energy_with_spin_orbit_eV_per_atom": -0.37, "band_gap_with_spin_orbit_eV": 0.0, "states_at_fermi_level_with_spin_orbit_per_eV_per_atom": 0.55, "dimensions_of_bonding": 3, "is_polar": false, "nearest_neighbours_Å": {"V–C": 2.18, "Ta–C": 2.39}, "neighbours": {"Ta": "2 C at 2.39 Å (80° apart), 11 V at 2.74 to 3.44 Å and 4 Ta at 3.06 Å", "V1": "3 C (2 at 2.18 and 1 at 2.29 Å), 8 V (6 at 2.36 to 2.70 and 2 at 3.06 Å) and 3 Ta (2 at 2.87 and 1 at 2.96 Å)", "V2": "2 C at 2.19 Å (89° apart), 8 V (6 at 2.49 to 2.70 and 2 at 3.06 Å) and 4 Ta (2 at 2.88, 1 at 3.01 and 1 at 3.24 Å)", "V3": "2 C at 2.26 and 2.34 Å, 8 V (2 at 2.48, 4 at 2.49 and 2 at 3.06 Å) and 4 Ta (2 at 2.74, 1 at 3.30 and 1 at 3.44 Å)", "C": "7 V at 2.18 to 2.34 Å and 2 Ta at 2.39 Å"}, "lowest_mixture_of_other_formulas": [{"formula": "V2C", "space_group": "Pnma", "share_of_atoms": 0.5, "formation_energy_eV_per_atom": -0.572, "structure_is_by_analogy": true}, {"formula": "TaV2", "space_group": "P6_3/mmc", "share_of_atoms": 0.4, "formation_energy_eV_per_atom": -0.136, "structure_is_by_analogy": true}, {"formula": "Ta2C", "space_group": "P-3m1", "share_of_atoms": 0.1, "formation_energy_eV_per_atom": -0.698, "structure_is_from": "the Materials Project"}], "energy_above_that_mixture_meV_per_atom": 41}, "structure": {"cell": {"a": 7.712, "b": 3.065, "c": 10.259}, "sites": [["Ta", "4c", 0.1698, 0.25, 0.0187], ["V", "4c", 0.0453, 0.25, 0.4195], ["V", "4c", 0.3438, 0.25, 0.2815], ["V", "4c", 0.4031, 0.25, 0.7329], ["C", "4c", 0.1447, 0.25, 0.6295]], "relaxed_in": "r²SCAN", "before_relaxation": {"source": "a calculated one from the Alexandria database", "space_group": "Pnma", "cell": {"a": 7.759, "b": 3.081, "c": 10.314}, "sites": [["Ta", "4c", 0.1702, 0.25, 0.0186], ["V", "4c", 0.045, 0.25, 0.4194], ["V", "4c", 0.3437, 0.25, 0.2815], ["V", "4c", 0.4035, 0.25, 0.7324], ["C", "4c", 0.1452, 0.25, 0.6297]]}}, "notes_on_the_results": {"notes": ["Through its 3 C, V1 shares edges with 3 V, and corners with 12 V (V–C–V 67 to 138°). Through its 2 C, V2 shares an edge with 1 V, and corners with 10 V (V–C–V 67 to 133°). Through its 2 C, V3 shares corners with 12 V (V–C–V 67 to 138°). That count leaves out Ta.", "The V₂C in the mixture lies 9 meV per atom below a measured form, which is in space group Pbcn (COD 1533881).", "The TaV₂ in the mixture lies 15 meV per atom below a measured form, which is in space group Fd-3m (COD 1527465).", "No lower state came from starting with parallel or opposed spins."]}, "run_times": {"relaxation_and_ground_state": ["The learned potential PET-OMat, first guess at the structure, which DFT may not use (20 atoms): 14 s on 4 vCPUs (AMD EPYC).", "r²SCAN single point, 2 runs (20 atoms): 16 s (144 k-points, light settings) and 26 s (48 k-points, spin-polarised) on 4 vCPUs (AMD EPYC).", "r²SCAN single point, 12 runs (20 atoms): from 11 s to 22 s (both of those: 144 k-points, spin-polarised, light settings) on 16 vCPUs (AMD EPYC), summing to 3.1 min.", "r²SCAN relaxation (20 atoms, 162 k-points, 6 steps): 19 s on 16 vCPUs (AMD EPYC).", "r²SCAN single point with band energies (20 atoms, 180 k-points, bands at 192 k-points): 23 s on 16 vCPUs (AMD EPYC).", "r²SCAN single point with density of states (20 atoms, 108 k-points, 864-point k-mesh for the density of states): 19 s on 16 vCPUs (AMD EPYC).", "r²SCAN+SOC single point with density of states (20 atoms, 108 k-points, 864-point k-mesh for the density of states): 85 s on 16 vCPUs (AMD EPYC).", "Together these used 92 vCPU-minutes."]}}